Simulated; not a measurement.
{"formula": "Sc3RuIr2Ge3", "space_group": "Amm2", "property": "Bader charges", "method": {"name": "r²SCAN, with Bader's analysis of the density", "program": "our DFT code", "known_error": "In our tests on over 100 crystals, our DFT code's and VASP's mean charges of an element differed by 0.01 e in the median, and by about 0.3 e at most, in perchlorates, where our DFT code's match a calculation with all the electrons."}, "notes": ["Sites are numbered by element in the order of the structure's list, and are given only where an element's atoms differ by 0.05 e or more.", "A Bader charge is not an oxidation state: in a salt it's usually smaller, and in an alloy it also counts how the atoms share the space.", "Our own script averages the atoms' charges, and gives any maximum of the density on a bond between two like atoms of a non-metal or metalloid to those atoms.", "Electrons between the atoms, as in an electride, count as an atom's unless the density has a maximum there.", "The values leave out spin–orbit coupling."], "values": {"mean_charges_e": {"Sc": 1.61, "Ru": -0.71, "Ir": -1.21, "Ge": -0.57}, "charges_of_unlike_sites_e": {"Ge1": 0.1, "Ge2": -0.9}, "mean_basin_volumes_Å3": {"Sc": 10.4, "Ru": 19.4, "Ir": 22.0, "Ge": 17.5}}, "structure": {"cell": {"a": 3.759, "b": 11.605, "c": 6.74}, "sites": [["Sc", "2a", 0, 0, 0], ["Sc", "4d", 0, 0.2072, 0.3797], ["Ru", "2b", 0.5, 0, 0.3436], ["Ir", "4e", 0.5, 0.1236, 0.712], ["Ge", "2a", 0, 0, 0.5843], ["Ge", "4e", 0.5, 0.1659, 0.0891]], "relaxed_in": "r²SCAN", "starting_structure": "a calculated one from the Open Quantum Materials Database"}, "ground_state": {"method": "r²SCAN", "program": "our DFT code", "energy_above_hull_meV_per_atom": 6, "magnetic_order": "none"}, "run_times": {"this_property": ["Our DFT code, r²SCAN single point with Bader charges (9 atoms, 600 k-points): 43 s on 4 vCPUs (AMD EPYC)."]}}